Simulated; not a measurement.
{"formula": "SmPSe4", "space_group": "P-1", "property": "band gap", "method": {"name": "HSE06, without phonons or spin–orbit coupling", "program": "our DFT code", "known_error": "In our tests on six semiconductors with 4f electrons in the core, HSE06's gap was narrower than the measured one, mostly an edge of absorption, by 0.35 eV on average and by up to 0.6."}, "notes": ["HSE06's band edges were sought on its k-mesh, at points where the ground state's bands lie at or near their edges, and where its own levels pointed to a narrower gap. So a place that symmetry doesn't fix is usually taken from those bands, and is only rough.", "Real 4f levels can lie within the gap, and absorb light below it.", "Coordinates of k are in the reciprocal axes of the conventional cell.", "The remaining notes are on the crystal's structure and ground state.", "Sm is calculated as trivalent, with its 4f electrons held in the core, so their moment and levels are left out. Its PAW file is pslibrary's, regenerated with an added f projector that was set by agreement with VASP.", "Sm's empty 4f level may really lie below the conduction band, and narrow the gap."], "values": {"band_gap_eV": 2.01, "gap_type": "indirect", "valence_top_at": "zone-boundary point k = (0, 0, 0.5)", "conduction_bottom_at": "near k = (0.07, 0.01, 0.28)", "least_direct_gap_eV": 2.05, "least_direct_gap_at": "near k = (0.11, 0, 0.42)"}, "structure": {"cell": {"a": 6.718, "b": 6.855, "c": 7.23, "alpha": 86.58, "beta": 87.4, "gamma": 84.75}, "sites": [["Sm", "2i", 0.2079, 0.2156, 0.0642], ["P", "2i", 0.302, 0.7592, 0.7919], ["Se", "2i", 0.091, 0.0219, 0.7331], ["Se", "2i", 0.1108, 0.5177, 0.7521], ["Se", "2i", 0.3746, 0.7643, 0.0901], ["Se", "2i", 0.4336, 0.2566, 0.3897]], "relaxed_in": "r²SCAN+rVV10", "starting_structure": "a calculated one from the Open Quantum Materials Database"}, "ground_state": {"method": "r²SCAN+rVV10", "program": "our DFT code", "energy_above_hull_meV_per_atom": 0, "band_gap_eV": 1.47, "magnetic_order_without_4f_moments": "none"}, "notes_on_the_results": {"notes": ["At their nearest, the two edges' k-points lie 0.20 Å⁻¹ apart."]}, "run_times": {"this_property": ["Our DFT code, HSE06 single point with band energies (12 atoms, 48 k-points, bands at 6 k-points): 4.0 min on 32 vCPUs (Intel Xeon)."]}}